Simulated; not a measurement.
{"formula": "La3Rh", "space_group": "Cmcm", "property": "relaxed structure and formation energy", "method": {"name": "r²SCAN", "program": "dft", "known_error": "On alloys and other crystals with few anions or none in our tests, it missed measured formation enthalpies by 0.05 eV per atom and volumes by 1.5% on average. Its competing phases and elements may have used any of our builds. Put on one zero, their energies agreed within 0.13 meV per atom in nine of ten, but about one magnetic run in fifty ended in another state."}, "notes": ["The hull is built from a list of measured and predicted phases of these elements, in the same method. Most of those were relaxed by a learned potential and then loosely by DFT, which in a few left the potential's cell as it was.", "In our tests the cohesive energies of 22 transition metals missed by 0.4 eV per atom on average, and a compound carries its elements' errors in proportion.", "The states at the Fermi level are averaged over about 0.1 eV.", "A label such as La1 counts that element's sites, in the structure's order.", "The formation energy is relative to double hcp La and fcc Rh."], "caution": "Some of these results are doubtful; see the notes after them.", "structure": {"cell": {"a": 3.922, "b": 12.452, "c": 10.395}, "sites": [["La", "4c", 0, 0.0916, 0.25], ["La", "8f", 0, 0.3568, 0.07], ["Rh", "4c", 0, 0.7672, 0.25]], "relaxed_in": "r²SCAN", "before_relaxation": {"source": "a calculated one from the Alexandria database", "space_group": "Cmcm", "cell": {"a": 3.935, "b": 12.301, "c": 10.245}, "sites": [["La", "4c", 0, 0.0872, 0.25], ["La", "8f", 0, 0.3586, 0.067], ["Rh", "4c", 0, 0.7713, 0.25]]}}, "values": {"formation_energy_eV_per_atom": -0.438, "energy_above_hull_meV_per_atom": 38, "cohesive_energy_eV_per_atom": 4.75, "band_gap_eV": 0.0, "states_at_fermi_level_per_eV_per_atom": 1.14, "unenhanced_sommerfeld_coefficient_mJ_per_K2_per_mol_of_atoms": 2.68, "density_g_per_cm3": 6.8, "volume_Å3_per_atom": 31.73, "magnetic_order": "ferromagnetic", "kind_of_order_is_decided_in_this_method": true, "net_moment_μB_per_formula_unit": 0.23, "dimensions_of_bonding": 3, "is_polar": false, "nearest_neighbours_Å": {"La–Rh": 2.93}, "neighbours": {"La1": "2 Rh at 2.94 Å (84° apart) and 12 La at 3.80 to 3.99 Å", "La2": "3 Rh (2 at 2.93 and 1 at 3.67 Å, the nearest two 84° apart) and 11 La at 3.61 to 3.99 Å", "Rh": "8 La (4 at 2.93, 2 at 2.94 and 2 at 3.67 Å)"}, "shortest_distances_of_other_pairs_Å": {"Rh–Rh": 3.92}, "lowest_mixture_of_other_formulas": [{"formula": "La7Rh3", "space_group": "P6_3mc", "share_of_atoms": 0.833, "formation_energy_eV_per_atom": -0.572, "structure_is_from": "the Materials Project"}, {"formula": "La", "share_of_atoms": 0.167}], "energy_above_that_mixture_meV_per_atom": 38}, "notes_on_the_results": {"notes": ["DFT reaches this structure both by itself and after a learned potential has taken the relaxation's first steps. No distortion of lower symmetry was looked for, except any that an order of spins or orbitals brings, so the crystal may be unstable against one.", "Another structure of this formula, one built by analogy with a form of La₃Ir, in space group Pnma, lies 36 meV per atom below the crystal. That structure has a formation energy of −0.474 eV per atom and 31.7 Å³ per atom, and is listed with 16 atoms in its primitive cell. On its own mesh of k-points, that structure's gap is zero in r²SCAN.", "DFT often gives a metal weak moments that the real one lacks, so this one's may not be real."]}, "run_times": {"relaxation_and_ground_state": ["The learned potential PET-MAD, first guess at the structure, which DFT may not use (8 atoms): 14 s on 4 vCPUs (AMD EPYC).", "r²SCAN single point, 11 runs (8 atoms): from 12 s (144 k-points, light settings) to 2.1 min (144 k-points, spin-polarised, light settings) on 4 vCPUs, summing to 10 min.", "r²SCAN single point, 2 runs (8 atoms, spin-polarised): 44 s (432 k-points) and 54 s (144 k-points, light settings) on 16 vCPUs (AMD EPYC).", "r²SCAN relaxation, 3 runs (8 atoms): from 14 s (180 k-points, 5 steps) to 40 s (160 k-points, spin-polarised, 6 steps) on 16 vCPUs (AMD EPYC), summing to 74 s.", "r²SCAN relaxation (8 atoms, 80 k-points, 7 steps): 24 s on 4 vCPUs (Intel Xeon).", "r²SCAN single point with band energies (8 atoms, 432 k-points, bands at 168 k-points, spin-polarised): 45 s on 16 vCPUs (AMD EPYC).", "Together these used 1.7 vCPU-hours."]}}